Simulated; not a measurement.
{"formula": "CuZnSn2As4", "space_group": "I-4", "property": "electric field gradients and quadrupole couplings", "method": {"name": "r²SCAN+rVV10", "program": "dft", "known_error": "In our tests on 74 crystals, 83 quadrupole couplings of various elements lay typically 10% from the measured ones, and within 25% four times in five, though small ones can be far off."}, "notes": ["The gradients are for atoms at rest. Vzz is the tensor's principal value of largest size. A coupling is the size of eQVzz/h, for the isotope's tabulated quadrupole moment Q (Stone, IAEA, INDC(NDS)-0833, 2021). A site's number counts its element's sites in the structure's order.", "Spin–orbit coupling is left out, which can move the gradients at and beside Sn. In our tests it moved some heavy elements' by next to nothing, and Bi's in Bi₂Se₃ by over half."], "caution": "Some of these results are doubtful; see the notes after them.", "structure": {"cell": {"a": 5.771, "c": 11.628}, "sites": [["Cu", "2a", 0, 0, 0], ["Zn", "2c", 0, 0.5, 0.25], ["Sn", "2b", 0, 0, 0.5], ["Sn", "2d", 0, 0.5, 0.75], ["As", "8g", 0.2163, 0.2427, 0.1219]], "relaxed_in": "r²SCAN+rVV10", "starting_structure": "a calculated one from the Open Quantum Materials Database"}, "values": {"sites": {"Cu": {"Vzz_1e21_V_per_m2": 0.25, "asymmetry": 0.0, "Vzz_axis": "along c", "isotope": "63Cu", "quadrupole_coupling_size_MHz": 1.31, "highest_NQR_line_MHz": 0.655}, "Zn": {"Vzz_1e21_V_per_m2": -0.37, "asymmetry": 0.0, "isotope": "67Zn", "quadrupole_coupling_size_MHz": 1.09, "highest_NQR_line_MHz": 0.327}, "Sn1": {"Vzz_1e21_V_per_m2": -0.33, "asymmetry": 0.0}, "Sn2": {"Vzz_1e21_V_per_m2": 0.32, "asymmetry": 0.0}, "As": {"Vzz_1e21_V_per_m2": -14.9, "asymmetry": 0.56, "isotope": "75As", "quadrupole_coupling_size_MHz": 112, "highest_NQR_line_MHz": 59.0}}}, "ground_state": {"method": "r²SCAN+rVV10", "program": "dft", "energy_above_hull_meV_per_atom": 33, "magnetic_order": "none"}, "notes_on_the_results": {"notes": ["At Cu, a coarser mesh of k-points changes the gradient by 14%.", "By Löwdin's projections, Cu's d orbitals hold 9.68 electrons, and dxy + dx²−y² − (dxz + dyz)/2 − dz² is +0.02, with z along the axis of Vzz. These counts move charge from anions to cations, so they compare only between sites with like neighbours, and to about 0.03 electron. A positive imbalance makes Vzz more positive, but uneven p orbitals, which aren't counted, often outweigh it.", "At Zn, Sn1, Sn2 and As, a coarser mesh of k-points may change the gradient by up to a quarter, or by 0.04 × 10²¹ V/m² where it is small."]}, "run_times": {"this_property": ["r²SCAN+rVV10 single point with electric field gradients, 2 runs (8 atoms): 21 s (972 k-points) and 40 s (2,000 k-points) on 16 vCPUs (AMD EPYC).", "r²SCAN+rVV10 single point (8 atoms, 432 k-points): 50 s on 4 vCPUs (AMD EPYC).", "Together these used 20 vCPU-minutes."]}}